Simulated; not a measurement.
{"material": "amorphous As₂₅Te₅₇Se₁₈", "nominal_atomic_percent": {"As": 25.0, "Se": 18.0, "Te": 57.0}, "how_its_cells_were_made": "A learned potential (a NEP) cooled 6 melts of about 100 atoms (starting temperature 1200 K) at 0.7 K/ps, under 0.3 GPa, and another, PET-MAD, annealed them. VASP, in r²SCAN+rVV10 without spin, then relaxed each glass's atoms and volume at 0 K. The melts were cooled under a load, which was chosen to bring six trial glasses near their measured densities. So fast a quench leaves more disorder than a real glass has, and the composition may really crystallise or unmix.", "cell": "Number 5 of 6. One cell's values scatter about the glass's.", "atoms_in_the_cell": {"As": 24, "Se": 18, "Te": 56}, "structure": {"method": "A learned potential's quench, last relaxed in r²SCAN+rVV10 by our DFT code.", "cubic_cell_side_angstrom": 14.835, "positions_angstrom": {"As": [[13.58, 8.79, 9.65], [13.16, 6.62, 10.91], [10.56, 5.89, 3.25], [2.32, 9.71, 13.52], [3.62, 11.09, 0.42], [1.44, 13.85, 8.93], [7.65, 11.16, 5.6], [2.05, 0.71, 14.42], [3.1, 14.57, 3.18], [0.8, 14.51, 6.56], [0.42, 8.65, 6.38], [5.16, 12.45, 13.01], [4.24, 5.15, 10.95], [11.83, 2.83, 4.95], [14.51, 0.61, 9.78], [4.94, 3.24, 3.71], [10.69, 12.34, 4.63], [9.38, 4.07, 9.49], [3.22, 0.36, 11.5], [11.68, 10.86, 12.01], [0.75, 4.4, 12.25], [6.72, 14.69, 4.29], [1.18, 8.24, 1.63], [11.6, 10.03, 4.41]], "Se": [[3.06, 4.29, 12.91], [3.51, 0.22, 9.02], [2.77, 10.05, 2.41], [14.63, 0.96, 13.62], [11.41, 9.83, 9.85], [4.19, 4.62, 5.55], [14.07, 1.31, 7.5], [8.59, 12.05, 3.48], [5.22, 1.43, 5.31], [11.97, 4.43, 13.66], [2.6, 7.59, 14.66], [10.34, 6.22, 9.1], [13.1, 8.14, 7.4], [11.86, 10.06, 2.01], [9.63, 11.94, 6.78], [2.49, 12.99, 11.87], [0.52, 6.78, 11.89], [0.16, 10.33, 14.3]], "Te": [[3.16, 8.74, 9.32], [12.9, 7.16, 2.98], [0.15, 5.48, 4.84], [5.81, 3.45, 14.49], [9.81, 13.8, 12.69], [11.39, 2.87, 11.64], [9.8, 0.27, 7.28], [14.1, 11.91, 11.81], [10.89, 5.18, 5.75], [7.51, 11.84, 14.14], [5.94, 13.15, 6.27], [7.3, 4.43, 3.35], [5.17, 11.53, 10.52], [13.79, 6.16, 0.62], [10.7, 12.14, 1.02], [9.68, 1.34, 4.69], [5.68, 7.3, 3.9], [6.72, 6.7, 7.76], [11.31, 3.47, 2.44], [4.33, 9.46, 5.13], [12.88, 13.35, 9.63], [6.26, 6.23, 14.69], [1.95, 3.42, 5.87], [1.98, 6.93, 7.64], [14.49, 1.02, 3.51], [12.28, 14.58, 2.35], [8.11, 7.08, 10.23], [7.65, 8.85, 2.81], [13.2, 13.83, 14.62], [5.39, 13.88, 2.14], [13.69, 4.79, 8.96], [7.89, 10.99, 10.08], [5.34, 9.62, 7.7], [9.54, 8.51, 5.04], [2.23, 6.3, 3.15], [14.02, 12.36, 6.48], [1.23, 3.69, 9.76], [5.68, 0.12, 12.54], [1.13, 10.71, 7.94], [8.05, 2.83, 1.15], [14.46, 3.23, 1.71], [7.76, 4.1, 7.23], [2.77, 12.55, 4.96], [5.78, 2.52, 8.42], [5.93, 9.67, 0.24], [5.39, 7.2, 12.19], [2.31, 2.9, 1.13], [9.65, 8.04, 13.08], [6.09, 3.27, 11.02], [8.73, 13.57, 10.1], [9.68, 5.51, 14.23], [11.16, 2.49, 8.28], [9.16, 1.64, 12.76], [0.34, 11.53, 3.96], [12.4, 8.79, 13.5], [1.54, 13.56, 1.28]]}}, "density": {"method": "The volume that VASP's r²SCAN+rVV10 gave after the learned potential's quench.", "known_error": "It was about 4% under the measured density in 32 chalcogenide glasses and films.", "g_per_cm3": 5.27}, "thermal_conductivity": {"method": "Calculated by the harmonic theory of Allen and Feldman, in r²SCAN+rVV10 without spin, by our plane-wave PAW DFT code. That relaxed the cell's atoms again at its volume, to 0.003 eV/Å, and found its force constants by perturbation theory, at 300 eV and Γ. They were interpolated to 4×4×4 wavevectors. The long-ranged forces of the Born charges are left out in this cell, where the filled and empty levels at that k-point, which may be a defect's, lie within 0.5 eV, and the levels there are smeared by 0.05 eV. A mode's diffusivity sums its couplings to the others by the heat flux, and we gave that sum's delta function a Gaussian's standard deviation of 0.3 meV, which is four spacings of the lower half of the modes. The modes have Bose–Einstein statistics, and the structure is frozen at every temperature. Anharmonicity, the long free paths of sound waves, any electrons' heat and a film's interfaces are left out.", "known_error": "It usually reads low, and it failed its check on changes. For about 35 chalcogenide glasses and films at room temperature, it gave a median of about 0.75 of the measured value, and 0.6 to 1.15 for eight in ten. Most bulk selenides read about 0.7, as did Ge₂Sb₂Te₅, the best-measured film, while one laboratory's films and two Te-rich glasses mostly read high. It followed the changes among bulk Ge–Ga–Se glasses, but among like tellurides it did worse than assuming none. Other temperatures are unchecked, and many such glasses soften or crystallise below 600 K.", "at_300_k_w_per_m_k": 0.126, "along_x_y_and_z_at_300_k_w_per_m_k": [0.126, 0.141, 0.111], "by_temperature_w_per_m_k": {"100 K": 0.12, "150 K": 0.124, "200 K": 0.125, "250 K": 0.126, "300 K": 0.126, "400 K": 0.127, "500 K": 0.127, "600 K": 0.127}}, "run_times": ["r²SCAN+rVV10 relaxation, perturbation theory and Allen–Feldman sums in our DFT code (98 atoms): 1,203 s on 16 vCPUs (AMD EPYC)."]}